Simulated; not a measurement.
{"material": "amorphous Ge₃₅Sb₃₅Se₃₀", "family": "selector and phase-change alloys", "design": {"base": "Se", "second": "Ge", "second_percent": 35, "third": "Sb", "third_percent": 35, "fourth": null, "fourth_percent": 0}, "nominal_atomic_percent": {"Ge": 35.0, "Sb": 35.0, "Se": 30.0}, "method": "One cell of this glass, which learned potentials quenched from the melt and DFT then relaxed. One cell's values scatter about the glass's. The melts were cooled under a load, which was chosen to bring six trial glasses near their measured densities. So fast a quench leaves more disorder than a real glass has, and the composition may really crystallise or unmix. VASP then calculated the cells in r²SCAN+rVV10 at one k-point, without spin. A cell counts as relaxed if no force is over 0.15 eV/Å. A learned potential proposes how the ions follow a strain or a field, and directions in which it slides are pinned. That can leave one cell's modulus a fifth too high. The moduli are Voigt's averages, an upper bound. Neighbours are counted within 0.4 Å of the sum of their covalent radii but not across four-membered rings, and their means are over the atoms. The mean bond length averages each kind of bond's median. The formation energy is from the elements' crystals and molecules, whose runs had their own cutoff and k-meshes, with no correction. The electrons' responses are plain r²SCAN's. The spectrum is of independent electrons on a finer mesh, with the empty bands raised by HSE06's shift. Tauc's line is fitted where α is 100,000 to 400,000 per cm. The index is at 1550 nm, from that spectrum alone. The index leaves out the defects' absorption, below the Tauc gap or under 0.25 eV in r²SCAN. A nearly gapless cell's index can be a fifth from the others'.", "check_against_measurements": {"summary": "Against measurements on chalcogenide films and glasses, this method's mean error, and its root-mean-square error in a change, were: density 3% low and 4% (32 cases, and 1 with no value); Young's modulus 14% low and 20% (32 cases); index 7% high and 11% (18 cases); dielectric constant κ 4% high and 24% (8 cases, and 2 with no value); Tauc gap 22% low and 29% (27 cases). Over amorphous materials of all sorts, they were 1% high and 2% for 50 bond lengths, and 1% high and 13% for 53 coordination numbers. Between like materials the Tauc gap did no better than predicting no change. There were too few cases to judge dielectric constant κ. No formation energy or thermal conductivity was compared.", "properties": {"density": {"bar": "met", "least_change_taken_as_resolved": "10%"}, "Young's modulus": {"bar": "missed, with an error in a change of 20%, against a bar of 13% and 44% for predicting no change", "least_change_taken_as_resolved": "22%"}, "refractive index": {"bar": "missed, with an error in a change of 11%, against a bar of 3.5% and 22% for predicting no change", "least_change_taken_as_resolved": "13%"}, "mean bond length": {"bar": "missed, with an error in a change of 2.7% among films, against a bar of 2% and 22% for predicting no change", "least_change_taken_as_resolved": "4%"}, "mean coordination number": {"bar": "missed, with an error in a change of 13% (15% among films), against a bar of 10% and 69% for predicting no change", "least_change_taken_as_resolved": "17%"}}, "failed": {"Tauc gap, between like materials": "an error in a change of 29%, against a bar of 9% and 24% for predicting no change"}}, "atoms_in_the_cell": {"Ge": 36, "Sb": 36, "Se": 31}, "density_g_per_cm3": 5.363, "youngs_modulus_gpa": 35.672, "mean_coordination": 3.087, "mean_bond_length_angstrom": 2.61, "formation_energy_ev_per_atom": -0.004, "refractive_index": 4.855, "tauc_gap_ev": 0.36, "bulk_modulus_gpa": 25.015, "shear_modulus_gpa": 14.129, "hse06_gap_between_levels_at_gamma_ev": 0.591, "failures": ["It gave no response to a field. The electrons didn't reach self-consistency."], "structure_from_the_learned_potential": {"cubic_cell_side_angstrom": 14.287, "positions_angstrom": {"Ge": [[1.155, 14.119, 3.18], [10.387, 6.446, 7.312], [10.805, 10.603, 0.572], [5.607, 11.361, 9.437], [13.121, 12.775, 7.045], [10.885, 13.146, 4.02], [4.461, 3.886, 6.979], [11.188, 12.62, 12.671], [4.769, 7.445, 8.339], [1.425, 3.622, 2.347], [0.081, 11.367, 5.38], [8.11, 4.044, 5.974], [2.144, 8.989, 12.456], [8.038, 4.978, 14.029], [10.501, 0.745, 9.587], [1.704, 9.268, 2.114], [3.24, 9.266, 7.629], [2.467, 1.431, 1.907], [11.141, 12.792, 10.259], [2.178, 12.774, 4.933], [5.108, 10.59, 2.445], [2.61, 2.207, 12.07], [13.068, 6.516, 2.017], [13.793, 1.212, 4.501], [12.997, 11.966, 3.375], [10.723, 12.697, 6.438], [3.365, 2.203, 5.296], [8.154, 2.604, 2.27], [1.658, 7.559, 10.554], [4.104, 11.294, 13.029], [2.553, 5.563, 13.907], [4.174, 11.394, 4.591], [3.627, 6.161, 10.122], [9.563, 10.693, 7.3], [8.746, 12.619, 2.865], [1.457, 7.762, 0.119]], "Sb": [[11.258, 8.788, 8.157], [8.599, 12.079, 13.007], [13.536, 11.931, 9.546], [6.925, 8.93, 8.892], [7.759, 10.093, 2.677], [10.366, 6.658, 3.089], [11.497, 0.231, 0.243], [6.086, 12.494, 6.11], [13.602, 8.548, 5.478], [14.157, 14.08, 11.396], [9.197, 0.447, 7.272], [10.506, 4.496, 9.111], [0.657, 3.83, 12.943], [7.665, 9.44, 14.104], [4.874, 5.545, 12.421], [6.463, 1.27, 12.976], [4.967, 2.974, 11.119], [10.628, 2.927, 6.009], [8.662, 14.186, 0.717], [11.269, 1.518, 3.479], [10.379, 8.563, 11.037], [8.98, 11.36, 9.845], [1.194, 5.976, 7.083], [7.261, 13.554, 9.187], [12.696, 2.061, 10.353], [13.932, 5.882, 11.104], [0.813, 8.584, 8.314], [10.865, 5.72, 11.671], [7.36, 9.938, 6.031], [11.319, 2.634, 12.861], [11.005, 9.221, 4.31], [8.901, 1.977, 11.445], [2.565, 4.077, 8.862], [11.862, 5.505, 5.31], [8.141, 4.766, 10.755], [7.399, 6.889, 3.535]], "Se": [[8.075, 6.374, 6.696], [13.451, 4.074, 1.882], [0.016, 12.854, 1.592], [13.442, 7.257, 13.956], [3.193, 5.11, 1.92], [4.442, 1.701, 3.208], [9.996, 8.334, 0.053], [3.513, 9.212, 5.265], [7.311, 13.921, 4.303], [1.117, 3.213, 4.782], [4.085, 8.523, 1.968], [2.119, 0.572, 10.422], [12.586, 10.793, 13.176], [7.918, 7.678, 11.14], [4.554, 9.037, 12.428], [5.285, 12.633, 11.498], [13.517, 5.118, 8.564], [2.988, 0.177, 6.52], [1.751, 11.33, 12.749], [4.862, 12.286, 0.775], [4.683, 6.189, 6.237], [6.753, 6.667, 1.029], [2.981, 0.689, 14.003], [13.633, 0.846, 6.87], [12.549, 9.829, 2.298], [6.87, 4.258, 3.89], [3.422, 11.478, 8.472], [9.807, 4.133, 1.285], [6.372, 3.175, 0.508], [6.594, 2.852, 7.428], [0.727, 7.333, 3.486]]}}, "structure_relaxed_by_dft": {"cubic_cell_side_angstrom": 14.301, "positions_angstrom": {"Ge": [[1.16, 14.12, 3.156], [10.469, 6.442, 7.269], [10.845, 10.568, 0.585], [5.269, 11.906, 9.243], [13.145, 12.791, 7.035], [10.931, 13.138, 3.962], [4.537, 3.874, 6.99], [11.086, 12.594, 12.682], [4.762, 7.481, 8.346], [1.434, 3.643, 2.389], [0.094, 11.35, 5.376], [8.137, 4.002, 5.928], [2.299, 9.016, 12.461], [8.085, 5.01, 14.139], [10.687, 0.905, 9.555], [1.776, 9.337, 2.15], [3.165, 9.304, 7.668], [2.438, 1.448, 1.876], [11.131, 12.891, 10.254], [2.18, 12.736, 4.9], [5.152, 10.631, 2.442], [2.569, 2.192, 12.106], [13.177, 6.628, 2.077], [13.868, 1.182, 4.522], [13.034, 11.931, 3.335], [10.756, 12.734, 6.388], [3.417, 2.143, 5.316], [8.05, 2.492, 2.356], [1.69, 7.523, 10.612], [4.225, 11.429, 13.018], [2.608, 5.572, 13.973], [4.182, 11.362, 4.582], [3.681, 6.158, 10.162], [9.614, 10.748, 7.343], [8.717, 12.641, 2.891], [1.585, 7.824, 0.146]], "Sb": [[11.331, 8.819, 8.165], [8.479, 11.961, 12.988], [13.498, 11.889, 9.539], [6.573, 9.339, 8.986], [7.792, 10.109, 2.668], [10.335, 6.609, 3.063], [11.337, 0.171, 0.287], [6.059, 12.403, 6.183], [13.569, 8.535, 5.49], [14.259, 13.89, 11.5], [9.268, 0.502, 7.249], [10.686, 4.437, 9.029], [0.65, 3.874, 13.021], [7.662, 9.324, 14.151], [4.94, 5.534, 12.469], [6.43, 1.289, 13.052], [4.947, 2.966, 11.173], [10.687, 2.947, 5.949], [8.508, 14.091, 0.65], [11.359, 1.515, 3.447], [10.319, 8.613, 10.96], [8.853, 11.569, 9.8], [1.228, 5.887, 7.146], [7.335, 13.991, 9.232], [12.891, 1.976, 10.681], [13.887, 5.955, 11.224], [0.781, 8.465, 8.36], [10.576, 5.666, 11.609], [7.417, 9.796, 6.182], [11.242, 2.599, 12.965], [11.003, 9.201, 4.269], [8.837, 1.907, 11.339], [2.647, 4.05, 8.91], [11.928, 5.52, 5.221], [8.146, 4.62, 10.328], [7.431, 6.874, 3.644]], "Se": [[8.125, 6.3, 6.722], [13.508, 4.13, 1.876], [14.281, 12.895, 1.531], [13.576, 7.336, 13.988], [3.191, 5.164, 2.027], [4.432, 1.623, 3.191], [10.022, 8.28, 0.006], [3.499, 9.191, 5.287], [7.217, 13.857, 4.341], [1.133, 3.199, 4.802], [4.141, 8.591, 1.856], [2.074, 0.589, 10.393], [12.569, 10.777, 13.108], [7.918, 7.702, 10.557], [4.712, 9.184, 12.336], [5.18, 12.956, 11.474], [13.692, 4.865, 8.719], [2.99, 0.112, 6.514], [1.858, 11.346, 12.887], [5.011, 12.378, 0.789], [4.799, 6.16, 6.263], [6.724, 6.636, 1.146], [2.896, 0.628, 14.005], [13.732, 0.835, 6.897], [12.632, 9.786, 2.27], [6.814, 4.255, 3.918], [2.918, 11.492, 8.593], [9.737, 4.003, 1.449], [6.341, 3.188, 0.556], [6.65, 2.743, 7.368], [0.848, 7.394, 3.572]]}}, "run_times": ["melt and quench on a learned NEP in LAMMPS, and an anneal on PET-MAD-S 1.6, 6 runs (97 to 103 atoms): 729 to 1,339 s each on 4 vCPUs (AMD EPYC, Intel Xeon).", "r²SCAN+rVV10 relaxation in VASP, 6 runs (97 to 103 atoms): 430 to 926 s each on 16 vCPUs (AMD EPYC, Intel Xeon).", "r²SCAN response to a field in VASP, with no result, 3 runs: 71 to 5,952 s each on 16 vCPUs (AMD EPYC, Intel Xeon).", "r²SCAN+rVV10 elastic constants in VASP, 6 runs (97 to 103 atoms): 696 to 1,145 s each on 16 vCPUs (AMD EPYC, Intel Xeon).", "HSE06 levels in VASP, 4 runs (97 to 103 atoms): 114 to 230 s each on 16 vCPUs (AMD EPYC, Intel Xeon).", "r²SCAN optical spectrum in VASP, 4 runs (97 to 103 atoms): 300 to 530 s each on 16 vCPUs (AMD EPYC, Intel Xeon).", "r²SCAN response to a field in VASP (97 atoms): 3,789 s on 16 vCPUs (AMD EPYC).", "r²SCAN+rVV10 force constants in VASP (97 atoms): 367 s on 16 vCPUs (Intel Xeon)."]}